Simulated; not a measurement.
{"formula": "HfCoPt2", "space_group": "P4/mmm", "property": "magnetic moments under pressure", "method": {"name": "r²SCAN, from cells of slightly less and more volume with the shape and atoms relaxed, at 0 K", "program": "dft", "known_error": "In our tests of r²SCAN on three strongly magnetic metals, the net moment's fall with pressure was within 12% of the measured one in two of them, but three times too small in YFe₂, and in 29 crystals whose d ln m/d ln V was 1 or more, another meta-GGA found no magnetic order in half, and typically differed by a factor of two in the rest."}, "notes": ["The values leave out spin–orbit coupling.", "The remaining notes are on the crystal's structure and ground state.", "r²SCAN puts the magnetic metals Cr, Fe and Co too low in energy beside many of their compounds, so one that has been made can seem unstable, most of all where that element is among its competing phases.", "r²SCAN can give a metal moments that are too large, or that the real one lacks, and can choose the wrong order."], "values": {"log_moment_slope_with_log_volume": 1.72, "hydrostatic_bulk_modulus_GPa": 217}, "structure": {"cell": {"a": 3.93, "c": 3.921}, "sites": [["Hf", "1a", 0, 0, 0], ["Co", "1c", 0.5, 0.5, 0], ["Pt", "2e", 0, 0.5, 0.5]], "relaxed_in": "r²SCAN", "starting_structure": "a calculated one from the Alexandria database"}, "ground_state": {"method": "r²SCAN", "program": "dft", "energy_above_hull_meV_per_atom": 22, "magnetic_order": "antiferromagnetic"}, "notes_on_the_results": {"notes": ["With 2% less and more volume (steps of 0.02 in ln V), and the shape and atoms relaxed, in the same magnetic order, the pressure changes by +4.55 and −4.13 GPa, which is a bulk modulus of 217 GPa. Each 1% of volume changes a by 0.37% and c by 0.26%.", "The integral of the spin density's size, which is 0.47 μB per atom, changes by −3.51% when squeezed and by +3.38% when stretched, so d ln m/d ln V is 1.72."]}, "run_times": {"this_property": ["r²SCAN relaxation in a fixed cell, 5 runs (8 atoms, 810 k-points, spin-polarised, 1 step): 10 to 23 s each on 16 vCPUs, summing to 92 s."]}}